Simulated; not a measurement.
{"formula": "WSe2", "space_group": "P6_3/mmc", "property": "point defect", "of": {"defect": "H on Se's site"}, "method": {"name": "r²SCAN+rVV10 supercell at one k-point, searched from several starting structures in PBEsol, corrected for its size, and set against HSE06's band edges, with the energies of the states that are stable or nearly so from a larger supercell of 114 atoms", "program": "VASP 6.6.1, with our DFT code for the band edges and the permittivity, and pydefect 0.10.1 for the correction", "known_error": "This sort of defect wasn't checked systematically, but donors' levels deeper than 0.1 eV were 0.4 eV from measured ones on average, and anion vacancies' 0.6 eV; formation energies were 0.5 eV off for Schottky and Frenkel pairs, nearly all in halides, and a like calculation of neutral oxygen vacancies was 0.8 eV off; those tests had no larger supercell."}, "notes": ["Charges from +1 to −1 were calculated, in a supercell of 54 atoms whose images lie 9.9 Å apart. There, at one mean-value k-point, away from Γ, VASP relaxed eleven defect structures with PBEsol, and then, with r²SCAN+rVV10, the best at each charge that the defect held. A relaxation stops, often at its first step in the second functional, once it is predicted to gain under 4 meV more in the first or 8 meV in the second, and that gain is counted. One that runs out of steps may have up to 50 meV left. The size correction (after Kumagai and Oba) uses a static permittivity of 6.4 to 14.6 by axis.", "H₂ is taken as no richer than at 1000 K and 1 bar, and all else is at 0 K.", "Each charge's spin was chosen at a k-point that splits degenerate levels, and in PBEsol unless another came close there, so a higher one may be the true one. Only the nearest neighbours are listed, so longer bonds may be left out.", "The remaining notes are on the crystal's structure and ground state.", "The gap in r²SCAN+rVV10 is typically 20 to 30% too narrow, by our tests."], "caution": "Some of these results are doubtful; see the notes after them.", "values": {"host_band_gap_eV": 1.5, "stable_charges": [1, 0, -1], "transition_levels": [{"charges": "+1/0", "above_valence_band_eV": 0.44, "below_conduction_band_eV": 1.06}, {"charges": "0/-1", "above_valence_band_eV": 1.01, "below_conduction_band_eV": 0.49}], "formation_energy_with_fermi_level_at_valence_band_top_eV": {"+1": 2.12, "0": 2.56, "-1": 3.57}, "formation_energy_with_fermi_level_in_mid_gap_eV": 2.56, "growth_for_these_energies": {"favours_the_defect": "most", "chemical_potentials_from_elements_at_0_K_eV": {"H": -0.71, "Se": -0.92}, "in_equilibrium_with": ["H₂ gas at 1000 K and 1 bar", "elemental W"]}, "unpaired_electrons": {"+1": 0, "0": 1, "-1": null}, "capture_of_a_carrier": {"charge_before": -1, "captures": "hole", "zero_phonon_line_eV": 1.01, "relaxation_energy_eV": 0.19, "mean_phonon_energy_meV": 55, "huang_rhys_factor": null, "classical_barrier_to_nonradiative_capture_eV": 0.91, "emission_peak_if_radiative_eV": 0.82, "emission_width_at_300_K_eV": 0.27}}, "structure": {"cell": {"a": 3.3, "c": 13.149}, "sites": [["W", "2c", "1/3", "2/3", 0.25], ["Se", "4f", "1/3", "2/3", 0.6233]], "relaxed_in": "r²SCAN+rVV10", "starting_structure": "a measured one from the Crystallography Open Database"}, "ground_state": {"method": "r²SCAN+rVV10", "program": "our DFT code", "energy_above_hull_meV_per_atom": 0, "magnetic_order": "none"}, "notes_on_the_results": {"notes": ["Aligned by the mean electrostatic potential, HSE06's valence-band top lies 0.18 eV below r²SCAN+rVV10's, and its conduction-band bottom 0.20 eV above r²SCAN+rVV10's, whose gap is 1.12 eV with the supercell's settings. These values leave out spin–orbit coupling, which narrows the ground state's gap by 0.08 eV. Unless it is said below, a deep level stays put while those edges move, so its depth changes by that edge's shift.", "With r²SCAN+rVV10, VASP also relaxed the states that are stable or nearly so in a larger supercell, of 114 atoms whose images lie 14.4 Å apart, and corrected them likewise. That changed their energies by −0.12 eV at +1, −0.07 eV at 0 and −0.12 eV at −1. The results include those changes, while the structures, the relaxation that follows a capture and any other state's energy are the first cell's. Counting from the valence-band top, the first cell alone gave (+1/0) at 0.39 eV; (0/−1) at 1.06 eV.", "At a charge of +1, it has 3 W at 2.04 to 2.07 Å, where Se had 3 W at 2.53 Å, and lies 0.7 Å off the site. At a charge of 0, with one unpaired electron and 73% of the atoms' spin on two W, it has 3 W at 2.02 to 2.10 Å, where Se had 3 W at 2.53 Å, and lies 0.8 Å off the site. At a charge of −1, it has 3 W at 1.83 to 2.35 Å, where Se had 3 W at 2.53 Å, and lies 0.8 Å off the site.", "At a charge of −1 the defect can capture a hole from the valence-band top, which frees 1.01 eV. The atoms then move, by 2.4 amu^½ Å in mass-weighted distance, and give 0.19 eV to phonons, so the emission peaks at 0.82 eV. By the forces that set off that motion, the phonons' mean energy is 55 meV, and so the Huang–Rhys factor is 3.4. That makes the band 0.24 eV wide at half its height in the cold, and 0.27 eV at 300 K. The two states' parabolas cross 0.91 eV up, which is the classical barrier to capture without light. Any error in HSE06's gap passes into these energies. Stiff modes rule the phonons' mean energy, and far softer ones the atoms' motion, so that Huang–Rhys factor can't be trusted. In our tests in GaN, this method's emission peaks were 0.15 to 0.9 eV too low.", "The spin isn't settled, since in the first supercell, with two unpaired electrons the charge of −1 lies only about 0.05 eV higher than with none.", "The functionals r²SCAN+rVV10, HSE06 and DD-RSH-CAM agree that this defect can turn positive (a donor level) or negative (an acceptor level), and that it is stable at a charge of +1, 0 and −1. A level counts here however deep it is, and needn't dope the crystal. Of the levels that can be compared, (0/−1) differs most: r²SCAN+rVV10, HSE06 and DD-RSH-CAM put it 67%, 71% and 72% of the way up their gaps, and differ by 5% of the gap. These results aren't independent: each hybrid starts from r²SCAN+rVV10's structures and spins and tries no other charge, and r²SCAN+rVV10 takes HSE06's band edges.", "Across a series of dopants on Se's site in this crystal, r²SCAN+rVV10 and HSE06 mostly agree on the trend of the levels that both give as values. Among 6 dopants, 19 pairs of those levels have the same charges and lie at least 5% of the gap apart in some functional, and both put 18 of these pairs in the same order. That leaves out any level that one of them doesn't settle, on which they may agree less. On whether a dopant can turn positive, negative, both or neither anywhere in the gap, they agree for 8 of the 8 whose stable charges both give. DD-RSH-CAM has too few of those levels to be compared."]}, "run_times": {"this_property": ["Our DFT code, r²SCAN single point, 2 runs (6 atoms): 4 s (363 k-points) and 6 s (98 k-points) on 4 vCPUs.", "Our DFT code, r²SCAN single point with band energies, 3 runs (6 atoms): from 4 s (98 k-points, bands at 27 k-points) to 15 s (243 k-points, bands at 4 k-points) on 4 vCPUs, summing to 28 s.", "Our DFT code, HSE06 single point with band energies (6 atoms, 128 k-points, bands at 3 k-points): 21 s on 16 vCPUs (AMD EPYC).", "Our DFT code, r²SCAN DFPT Γ-point phonons, permittivity and Born charges with their ground state (6 atoms, 128 k-points, further k-points of its own for the field's response): 44 s on 4 vCPUs (AMD EPYC 9R45).", "pydefect, finite-size charge corrections, 14 runs: 3 s each on 4 vCPUs (AMD EPYC), summing to 42 s.", "Its runs, timed or not, include those on the perfect crystal, and any on an element, but not those behind its hull of competing phases."]}}